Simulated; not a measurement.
{"material": "amorphous Al₄₇B₂₉Ti₂₄ oxide", "family": "silicate glasses and oxynitrides", "design": {"base": "Al", "second": "Ti", "second_percent": 24, "third": "B", "third_percent": 29, "fourth": null, "fourth_percent": 0, "nitrogen": 0}, "nominal_atomic_percent": {"Al": 17.94, "B": 11.07, "O": 61.83, "Ti": 9.16}, "method": "The learned potential PET-MAD-S 1.6 cooled 6 melts of about 99 atoms (starting temperature 3500 to 4000 K) at 96 to 110 K/ps, with its pressure corrected to DFT's, to 45% of their starting temperature, and then to 300 K in a few ps. r²SCAN+rVV10 then relaxed each glass's atoms and volume at 0 K. Springs kept the hot anions from pairing. So fast a quench leaves more disorder than a real glass has, and the composition may really crystallise or unmix. VASP then calculated the cells in r²SCAN+rVV10 at one k-point, without spin. A cell counts as relaxed if no force is over 0.15 eV/Å. A learned potential proposes how the ions follow a strain or a field, and directions in which it slides are pinned. That can leave one cell's modulus a fifth too high. The moduli are Voigt's averages, an upper bound. Neighbours are counted within 1.32 times the cation's usual distance to its three nearest anions, and their means are over the cations. The mean bond length averages each kind of bond's median. The formation energy is from the elements' crystals and molecules, whose runs had their own cutoff and k-meshes, with no correction. The electrons' responses are plain r²SCAN's. The spectrum is of independent electrons on a finer mesh, with the empty bands raised by HSE06's shift. Tauc's line is fitted where α is 30,000 to 200,000 per cm, and no gap is given where it ends well below the cells' lowest transitions. The index is at 633 nm, from ε∞ in a finite field, with that spectrum's dispersion.", "check_against_measurements": {"summary": "Against measurements on dense films and bulk glasses of oxides and oxynitrides, this method's mean error, and its root-mean-square error in a change, were: density 1% low and 5% (45 cases); Young's modulus 18% low and 21% (29 cases); index 1% high and 3% (34 cases); dielectric constant κ 3% low and 37% (76 cases); Tauc gap 13% low and 23% (31 cases, and 1 with no value). Over amorphous materials of all sorts, they were 1% high and 2% for 50 bond lengths, and 1% high and 13% for 53 coordination numbers. No formation energy or thermal conductivity was compared.", "properties": {"density": {"bar": "met", "least_change_taken_as_resolved": "12%"}, "Young's modulus": {"bar": "missed, with an error in a change of 21% (23% among films), against a bar of 11% and 64% for predicting no change", "least_change_taken_as_resolved": "26%"}, "refractive index": {"bar": "missed, with an error in a change of 4.1% among films, against a bar of 3.5% and 19% for predicting no change", "least_change_taken_as_resolved": "7%"}, "dielectric constant κ": {"bar": "missed, with an error in a change of 37% (45% among films), against a bar of 15% and 90% for predicting no change", "least_change_taken_as_resolved": "57%"}, "Tauc gap": {"bar": "missed, with an error in a change of 23%, against a bar of 9% and 39% for predicting no change", "least_change_taken_as_resolved": "26%"}, "mean bond length": {"bar": "missed, with an error in a change of 2.7% among films, against a bar of 2% and 22% for predicting no change", "least_change_taken_as_resolved": "4%"}, "mean coordination number": {"bar": "missed, with an error in a change of 13% (15% among films), against a bar of 10% and 69% for predicting no change", "least_change_taken_as_resolved": "17%"}}}, "density_g_per_cm3": {"mean": 3.022, "standard_error": 0.063, "cells": 6}, "youngs_modulus_gpa": {"mean": 113.843, "standard_error": 8.876, "cells": 5}, "refractive_index": {"mean": 1.801, "standard_error": 0.024, "cells": 4}, "static_dielectric_constant": {"mean": 9.559, "standard_error": 0.874, "cells": 4}, "tauc_gap_ev": {"mean": 4.271, "standard_error": 0.058, "cells": 4}, "mean_coordination": {"mean": 4.412, "standard_error": 0.046, "cells": 6}, "mean_bond_length_angstrom": {"mean": 1.759, "standard_error": 0.003, "cells": 6}, "formation_energy_ev_per_atom": {"mean": -3.018, "standard_error": 0.007, "cells": 6}, "reuss_lower_bound_on_youngs_modulus_gpa": 106.77, "neighbours": {"Al": {"O": {"number": 4.632, "median_distance_angstrom": 1.817}}, "B": {"O": {"number": 3.212, "median_distance_angstrom": 1.39}}, "O": {"Al": {"number": 1.342, "median_distance_angstrom": 1.817}, "B": {"number": 0.579, "median_distance_angstrom": 1.39}, "Ti": {"number": 0.803, "median_distance_angstrom": 1.929}}, "Ti": {"O": {"number": 5.444, "median_distance_angstrom": 1.929}}}, "spectrum": {"note": "Near and below the gap it includes the defect states that so fast a quench leaves.", "photon_energy_ev": [3.3, 3.8, 4.3, 4.8, 5.3, 5.8, 6.3, 6.8, 7.3], "epsilon_2": [0.0, 0.001, 0.016, 0.279, 0.789, 1.613, 2.199, 2.22, 2.132]}, "notes_on_the_results": {"remarks": ["Cell 5 gave no elastic constants. They came out unstable, which this method's noise can cause.", "HSE06's highest filled and lowest empty levels at Γ, which may be a defect's, lie 4.46, 4.27, 4.26, 3.85 eV apart in the cells. It puts the six levels on each side of the gap 1.31 eV further apart, on average, than r²SCAN does.", "Tauc's line is fitted to the cells' mean r²SCAN spectrum of independent electrons, raised by that much, where α is 30,000 to 200,000 cm⁻¹. α first reaches 10,000 cm⁻¹ at 4.50 eV and 100,000 cm⁻¹ at 5.35 eV.", "The cells' own indices are 1.845, 1.779, 1.834, 1.743, and those cells' mean density is 3.001 g/cm³."]}, "run_times": ["melt and quench on the learned potential PET-MAD-S 1.6 (with VASP's single points, to correct its pressure), 6 runs (97 to 102 atoms): 7,481 to 9,728 s each on 4 vCPUs (AMD EPYC).", "r²SCAN+rVV10 relaxation in VASP, 6 runs (97 to 102 atoms): 262 to 1,343 s each on 16 vCPUs (AMD EPYC).", "r²SCAN response to a field in VASP, 4 runs (97 to 102 atoms): 789 to 1,622 s each on 16 vCPUs (AMD EPYC, Intel Xeon).", "r²SCAN response to a field in VASP (again, by damped steps, as the Born charges had missed their sum rule) (97 atoms): 1,336 s on 16 vCPUs (AMD EPYC).", "r²SCAN+rVV10 force constants in VASP, 4 runs (97 to 102 atoms): 421 to 780 s each on 16 vCPUs (AMD EPYC).", "r²SCAN+rVV10 elastic constants in VASP, 5 runs (97 to 102 atoms): 636 to 1,580 s each on 16 vCPUs (AMD EPYC, Intel Xeon).", "HSE06 levels in VASP, 4 runs (97 to 102 atoms): 123 to 207 s each on 16 vCPUs (AMD EPYC).", "r²SCAN optical spectrum in VASP, 4 runs (97 to 102 atoms): 480 to 711 s each on 16 vCPUs (AMD EPYC).", "r²SCAN+rVV10 elastic constants in VASP, with no result: 1,487 s on 16 vCPUs (AMD EPYC)."]}